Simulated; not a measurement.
{"formula": "HoMoO4Cl", "space_group": "C2/m", "property": "electric field gradients and quadrupole couplings", "method": {"name": "r²SCAN", "program": "our DFT code", "known_error": "In our tests on 74 crystals, 83 quadrupole couplings of various elements lay typically 10% from the measured ones, and within 25% four times in five, though small ones can be far off."}, "notes": ["The gradients are for atoms at rest. Vzz is the tensor's principal value of largest size. A coupling is the size of eQVzz/h, for the isotope's tabulated quadrupole moment Q (Stone, IAEA, INDC(NDS)-0833, 2021). A site's number counts its element's sites in the structure's order.", "Any hyperfine field from the 4f moments of Ho is left out.", "The remaining notes are on the crystal's structure and ground state.", "Ho is calculated as trivalent, with its 4f electrons held in the core, so their moment and levels are left out. Its PAW file is pslibrary's, regenerated with an added f projector that was set by agreement with VASP.", "The gap in r²SCAN is usually too narrow, but the 4f levels that are left out, above all Pr's and Tb's, can really lie inside a wide gap, and make the real one narrower still."], "caution": "Some of these results are doubtful; see the notes after them.", "structure": {"cell": {"a": 10.189, "b": 7.191, "c": 6.801, "beta": 107.34}, "sites": [["Ho", "4i", 0.2229, 0, 0.1104], ["Mo", "4i", 0.3625, 0, 0.7314], ["O", "4i", 0.2955, 0, 0.4644], ["O", "4i", 0.4576, 0, 0.1996], ["O", "8j", 0.2003, 0.3098, 0.1533], ["Cl", "4i", 0.0091, 0, 0.764]], "relaxed_in": "r²SCAN", "starting_structure": "a calculated one from the Materials Project"}, "values": {"sites": {"Ho": {"Vzz_1e21_V_per_m2": null}, "Mo": {"Vzz_1e21_V_per_m2": 7.84, "asymmetry": 0.11, "isotope": "95Mo", "quadrupole_coupling_size_MHz": 4.17, "highest_NQR_line_MHz": 1.25}, "O1": {"Vzz_1e21_V_per_m2": -2.55, "asymmetry": 0.92, "isotope": "17O", "quadrupole_coupling_size_MHz": 1.58, "highest_NQR_line_MHz": 0.423}, "O2": {"Vzz_1e21_V_per_m2": 2.76, "asymmetry": 0.91, "isotope": "17O", "quadrupole_coupling_size_MHz": 1.71, "highest_NQR_line_MHz": 0.458}, "O3": {"Vzz_1e21_V_per_m2": -3.32, "asymmetry": 0.83, "isotope": "17O", "quadrupole_coupling_size_MHz": 2.05, "highest_NQR_line_MHz": 0.559}, "Cl": {"Vzz_1e21_V_per_m2": 4.03, "asymmetry": 0.45, "Vzz_axis": "at 38° to its shortest bond (to Ho)", "isotope": "35Cl", "quadrupole_coupling_size_MHz": 7.96, "highest_NQR_line_MHz": 4.11}}}, "ground_state": {"method": "r²SCAN", "program": "our DFT code", "energy_above_hull_meV_per_atom": 0, "magnetic_order_without_4f_moments": "none"}, "notes_on_the_results": {"notes": ["In 10²¹ V/m², Vzz comes out as +8.88 (asymmetry 0.58) at Ho. That isn't given as a value, since the 4f electrons are frozen as a round shell, which leaves out their own gradient.", "By Löwdin's projections, Cl's p orbital along the axis of Vzz holds 1.77 electrons, and the two across it 1.87 each on average. These counts move charge from anions to cations, so they compare only between sites with like neighbours, and to about 0.03 electron. In our tests an imbalance of under 0.2 electron followed the gradient poorly.", "Where the asymmetry is near 1, Vzz's sign and axis say little."]}, "run_times": {"this_property": ["Our DFT code, r²SCAN single point with electric field gradients (14 atoms, 180 k-points): 7 s on 16 vCPUs (AMD EPYC).", "Our DFT code, r²SCAN single point (14 atoms, 180 k-points): 10 s on 16 vCPUs (AMD EPYC).", "Together these used 4.5 vCPU-minutes."]}}